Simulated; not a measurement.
{"series": "Oxygen vacancies in amorphous In–La oxide (In:La = 5:1)", "what_changes": "the site, named by the metals about the O that was taken out", "about": "These values are gathered from the members' own records, and the series may have further members that aren't given here. A pair of members is compared in the methods that have both. The methods disagree on it if two put it in opposite orders, each by more than any stated margin, and it's otherwise too close to tell if one is within that margin. Signs are counted likewise. A percentage is null where the mean size is within the margin. Agreement between methods doesn't show that they're right.", "quantities": [{"quantity": "the level (+2/0) from the conduction edge, in eV", "methods_and_checks": ["Plane-wave PAW DFT, in periodic amorphous cells of 52 to 72 metal atoms that a learned potential quenched and r²SCAN relaxed. r²SCAN found the structures, and the hybrids are single points there. DD-PBE0 has 1/ε∞ of exact exchange, and HISS is a double range-separated hybrid. \"HSE06, relaxed\" is no single point, but has each structure converged again in HSE06. At each charge DFT relaxed starting structures about the site, and for a full shell that stayed there a learned potential proposed more. The lowest form at the site was taken, which needn't be the lowest in the cell. Where hops were searched, it then settled, step by step, into any lower minimum that it reaches with its electrons kept, either over less than 0.2 eV or, if that minimum is no hop away, by a way no higher than its lowest hop. Values are for the settled form unless they say otherwise. A vacancy lies at that O site of the perfect film which is left over when all O are matched to those by the least movement, so it can move while trapped electrons stay on some of the same metals. An ionised one often settles at another site, and its main level then includes that move. Annealing, which wasn't done, would let an ionised one find lower sites and the glass close up further about it, and so raise its levels. Where no other start held two electrons, some moved metals or an O by 1 to 3 Å to make room for them, and how fast such a form arises is unknown. A formation energy has the Fermi level at the conduction edge, counts O from ½O₂ and H from ½H₂ at rest, and has Kumagai and Oba's correction for a charge's images. A level (q/q′) is the Fermi level at which those charges tie. Levels are counted from the same method's conduction edge in the perfect cell, with its atoms at rest, so a negative one is in the gap and a positive one in the band. A site that has no such form, as one that traps nothing, has no value. A random sample of defects was repeated, across some tens of amorphous oxides of In or Sn with various other cations. From each method's conduction edge, 136 levels lay on average 0.53 eV higher in r²SCAN than in the RPA with G₀W₀'s edge, and 0.38 higher in HSE06 (20 and 14% of G₀W₀'s gap). DD-PBE0's and HISS's differed from the RPA's by 2 and 4% of it (root mean squares), though their gaps are 19 and 23% wider. None of those was a one-electron level, or that of a hydroxyl's own search. Shallow forms may ionise in a larger cell. Nothing that this method gives for defects in this film has been checked against measurements. Against six measured amorphous oxides with Sn or Mg, HSE06's gaps were on average 31% too narrow, and HISS's and DD-PBE0's 12 and 15% off (root mean squares). What follows is of the same method in oxides of In, Ga and Zn alone. We found no measured thermodynamic level or formation energy of this defect in an amorphous film, so those and their trends with composition are unchecked. In crystalline ZnO, each method makes the vacancy deep, with no stable +1 charge, as is observed. Its filled level's depth there was 32% (1.0 eV) less than its absorption peak's energy in HSE06, which misses our bar of 0.8 eV, and 9 to 11% less in DD-PBE0 and HISS. With no bar set, 53 neutral vacancies' filled levels in amorphous InGaZnO₄ were compared with the mean optical depths of states in two sorts of transistor, which were put down to vacancies only by comparison with DFT. On average HSE06's were 17 and 31% too shallow, DD-PBE0's 36 and 13% too deep, and HISS's within 15%. HSE06's gap of amorphous InGaZnO₄ is 21% under measured ones, and DD-PBE0's and HISS's are 8 to 9% over."], "members": [{"member": "cell 1, site 112 (In4)", "r²SCAN": 0.46, "HSE06": 0.26, "DD-PBE0": -0.03, "HISS": -0.01}, {"member": "cell 1, site 89 (In4)", "r²SCAN": 0.23, "HSE06": 0.01, "DD-PBE0": -0.28, "HISS": -0.28, "HSE06, relaxed": -0.02}, {"member": "cell 2, site 135 (In2La2)", "r²SCAN": 0.23, "HSE06": 0.11, "DD-PBE0": -0.18, "HISS": -0.16, "HSE06, relaxed": 0.06}, {"member": "cell 2, site 79 (In3La)", "note": "Its defect led to a lower form of the cell.", "r²SCAN": 0.77, "DD-PBE0": 0.34, "HISS": 0.38, "HSE06, relaxed": 0.6}, {"member": "cell 3, site 83 (In2La2)", "note": "Its trapped form is shallow in r²SCAN.", "r²SCAN": 1.2, "HSE06": 1.07, "DD-PBE0": 0.78, "HISS": 0.86, "HSE06, relaxed": 1.02}, {"member": "cell 3, site 96 (In4)", "r²SCAN": 0.99, "HSE06": 0.82, "DD-PBE0": 0.53, "HISS": 0.58, "HSE06, relaxed": 0.79}, {"member": "cell 4, site 104 (In4)", "note": "Its defect led to a lower form of the cell.", "r²SCAN": 0.37, "HSE06": 0.17, "DD-PBE0": -0.12, "HISS": -0.09, "HSE06, relaxed": 0.14}, {"member": "cell 4, site 93 (In3La)", "r²SCAN": 0.36, "HSE06": 0.21, "DD-PBE0": -0.09, "HISS": -0.05, "HSE06, relaxed": 0.19}, {"member": "cell 5, site 84 (In3La)", "r²SCAN": -0.07, "HSE06": -0.18, "DD-PBE0": -0.47, "HISS": -0.43}, {"member": "cell 5, site 95 (In3La)", "r²SCAN": 0.05, "HSE06": -0.16, "DD-PBE0": -0.46}, {"member": "cell 6, site 114 (In3La)", "note": "Its defect led to a lower form of the cell. Its trapped form is shallow in r²SCAN.", "r²SCAN": 1.17, "HSE06": 1.1, "DD-PBE0": 0.8, "HISS": 0.96, "HSE06, relaxed": 1.06}, {"member": "cell 6, site 76 (In3La)", "r²SCAN": 1.02, "HSE06": 0.8, "DD-PBE0": 0.5, "HISS": 0.48, "HSE06, relaxed": 0.78}]}, {"quantity": "the level (+2/0) from the conduction edge once each charge has made the most downhill of its lowest few hops, if any, in eV", "methods_and_checks": ["Plane-wave PAW DFT, in periodic amorphous cells of 52 to 72 metal atoms that a learned potential quenched and r²SCAN relaxed. r²SCAN found the structures, and the hybrids are single points there. DD-PBE0 has 1/ε∞ of exact exchange, and HISS is a double range-separated hybrid. \"HSE06, relaxed\" is no single point, but has each structure converged again in HSE06. At each charge DFT relaxed starting structures about the site, and for a full shell that stayed there a learned potential proposed more. The lowest form at the site was taken, which needn't be the lowest in the cell. Where hops were searched, it then settled, step by step, into any lower minimum that it reaches with its electrons kept, either over less than 0.2 eV or, if that minimum is no hop away, by a way no higher than its lowest hop. Values are for the settled form unless they say otherwise. A vacancy lies at that O site of the perfect film which is left over when all O are matched to those by the least movement, so it can move while trapped electrons stay on some of the same metals. An ionised one often settles at another site, and its main level then includes that move. Annealing, which wasn't done, would let an ionised one find lower sites and the glass close up further about it, and so raise its levels. Where no other start held two electrons, some moved metals or an O by 1 to 3 Å to make room for them, and how fast such a form arises is unknown. A formation energy has the Fermi level at the conduction edge, counts O from ½O₂ and H from ½H₂ at rest, and has Kumagai and Oba's correction for a charge's images. A level (q/q′) is the Fermi level at which those charges tie. Levels are counted from the same method's conduction edge in the perfect cell, with its atoms at rest, so a negative one is in the gap and a positive one in the band. A site that has no such form, as one that traps nothing, has no value. A random sample of defects was repeated, across some tens of amorphous oxides of In or Sn with various other cations. From each method's conduction edge, 136 levels lay on average 0.53 eV higher in r²SCAN than in the RPA with G₀W₀'s edge, and 0.38 higher in HSE06 (20 and 14% of G₀W₀'s gap). DD-PBE0's and HISS's differed from the RPA's by 2 and 4% of it (root mean squares), though their gaps are 19 and 23% wider. None of those was a one-electron level, or that of a hydroxyl's own search. Shallow forms may ionise in a larger cell. Nothing that this method gives for defects in this film has been checked against measurements. Against six measured amorphous oxides with Sn or Mg, HSE06's gaps were on average 31% too narrow, and HISS's and DD-PBE0's 12 and 15% off (root mean squares). What follows is of the same method in oxides of In, Ga and Zn alone. We found no measured thermodynamic level or formation energy of this defect in an amorphous film, so those and their trends with composition are unchecked. In crystalline ZnO, each method makes the vacancy deep, with no stable +1 charge, as is observed. Its filled level's depth there was 32% (1.0 eV) less than its absorption peak's energy in HSE06, which misses our bar of 0.8 eV, and 9 to 11% less in DD-PBE0 and HISS. With no bar set, 53 neutral vacancies' filled levels in amorphous InGaZnO₄ were compared with the mean optical depths of states in two sorts of transistor, which were put down to vacancies only by comparison with DFT. On average HSE06's were 17 and 31% too shallow, DD-PBE0's 36 and 13% too deep, and HISS's within 15%. HSE06's gap of amorphous InGaZnO₄ is 21% under measured ones, and DD-PBE0's and HISS's are 8 to 9% over."], "members": [{"member": "cell 1, site 112 (In4)", "r²SCAN": 0.87, "HSE06": 0.72, "DD-PBE0": 0.43, "HISS": 0.53, "HSE06, relaxed": 0.69}, {"member": "cell 1, site 89 (In4)", "r²SCAN": 0.46, "HSE06": 0.29, "DD-PBE0": -0.01, "HISS": 0.03, "HSE06, relaxed": 0.26}, {"member": "cell 2, site 135 (In2La2)", "r²SCAN": 0.23, "HSE06": 0.11, "DD-PBE0": -0.18, "HISS": -0.16, "HSE06, relaxed": 0.06}, {"member": "cell 2, site 79 (In3La)", "note": "Its defect led to a lower form of the cell.", "r²SCAN": 0.83, "HSE06": 0.69, "DD-PBE0": 0.4, "HISS": 0.46, "HSE06, relaxed": 0.65}, {"member": "cell 3, site 83 (In2La2)", "note": "Its trapped form is shallow in r²SCAN.", "r²SCAN": 1.38, "HSE06": 1.25, "DD-PBE0": 0.96, "HISS": 1.08, "HSE06, relaxed": 1.21}, {"member": "cell 3, site 96 (In4)", "r²SCAN": 1.04, "HSE06": 0.88, "DD-PBE0": 0.59, "HISS": 0.64, "HSE06, relaxed": 0.85}, {"member": "cell 4, site 104 (In4)", "note": "Its defect led to a lower form of the cell.", "r²SCAN": 0.37, "HSE06": 0.17, "DD-PBE0": -0.12, "HISS": -0.09, "HSE06, relaxed": 0.14}, {"member": "cell 4, site 93 (In3La)", "r²SCAN": 0.61, "HSE06": 0.44, "DD-PBE0": 0.14, "HISS": 0.15, "HSE06, relaxed": 0.41}, {"member": "cell 5, site 84 (In3La)", "r²SCAN": -0.06, "HSE06": -0.26, "DD-PBE0": -0.56, "HISS": -0.56, "HSE06, relaxed": -0.28}, {"member": "cell 5, site 95 (In3La)", "r²SCAN": 0.21, "HSE06": 0.08, "DD-PBE0": -0.22, "HISS": -0.2, "HSE06, relaxed": 0.06}, {"member": "cell 6, site 114 (In3La)", "note": "Its defect led to a lower form of the cell. Its trapped form is shallow in r²SCAN.", "r²SCAN": 1.17, "HSE06": 1.1, "DD-PBE0": 0.8, "HISS": 0.96, "HSE06, relaxed": 1.06}, {"member": "cell 6, site 76 (In3La)", "r²SCAN": 1.21, "HSE06": 1.09, "DD-PBE0": 0.79, "HISS": 0.86}], "agreement": {"margin": 0.05, "all methods": {"on_each_member's_sign": {"agree": 8, "disagree": 3, "too_close_to_tell": 1}, "on_each_pair's_order": {"agree": 63, "disagree": 0, "too_close_to_tell": 3}}, "HSE06 against r²SCAN": {"on_each_member's_sign": {"agree": 12, "disagree": 0}, "on_each_pair's_order": {"agree": 63, "disagree": 0, "too_close_to_tell": 3}, "mean_difference": -0.147, "mean_absolute_difference_as_percent_of_the_mean_size": 20.9, "mean_absolute_difference_in_changes_between_members_as_percent_of_their_mean_size": 7.7}, "DD-PBE0 against r²SCAN": {"on_each_member's_sign": {"agree": 8, "disagree": 3, "too_close_to_tell": 1}, "on_each_pair's_order": {"agree": 63, "disagree": 0, "too_close_to_tell": 3}, "mean_difference": -0.442, "mean_absolute_difference_as_percent_of_the_mean_size": 62.8, "mean_absolute_difference_in_changes_between_members_as_percent_of_their_mean_size": 7.8}, "HISS against r²SCAN": {"on_each_member's_sign": {"agree": 8, "disagree": 3, "too_close_to_tell": 1}, "on_each_pair's_order": {"agree": 63, "disagree": 0, "too_close_to_tell": 3}, "mean_difference": -0.385, "mean_absolute_difference_as_percent_of_the_mean_size": 54.7, "mean_absolute_difference_in_changes_between_members_as_percent_of_their_mean_size": 16.6}, "HSE06, relaxed against r²SCAN": {"on_each_member's_sign": {"agree": 11, "disagree": 0}, "on_each_pair's_order": {"agree": 53, "disagree": 0, "too_close_to_tell": 2}, "mean_difference": -0.182, "mean_absolute_difference_as_percent_of_the_mean_size": 27.7, "mean_absolute_difference_in_changes_between_members_as_percent_of_their_mean_size": 7.0}}}, {"quantity": "the level (+2/0) from the conduction edge with both charges at the chosen site, before any settling elsewhere, in eV", "methods_and_checks": ["Plane-wave PAW DFT, in periodic amorphous cells of 52 to 72 metal atoms that a learned potential quenched and r²SCAN relaxed. r²SCAN found the structures, and the hybrids are single points there. DD-PBE0 has 1/ε∞ of exact exchange, and HISS is a double range-separated hybrid. \"HSE06, relaxed\" is no single point, but has each structure converged again in HSE06. At each charge DFT relaxed starting structures about the site, and for a full shell that stayed there a learned potential proposed more. The lowest form at the site was taken, which needn't be the lowest in the cell. Where hops were searched, it then settled, step by step, into any lower minimum that it reaches with its electrons kept, either over less than 0.2 eV or, if that minimum is no hop away, by a way no higher than its lowest hop. Values are for the settled form unless they say otherwise. A vacancy lies at that O site of the perfect film which is left over when all O are matched to those by the least movement, so it can move while trapped electrons stay on some of the same metals. An ionised one often settles at another site, and its main level then includes that move. Annealing, which wasn't done, would let an ionised one find lower sites and the glass close up further about it, and so raise its levels. Where no other start held two electrons, some moved metals or an O by 1 to 3 Å to make room for them, and how fast such a form arises is unknown. A formation energy has the Fermi level at the conduction edge, counts O from ½O₂ and H from ½H₂ at rest, and has Kumagai and Oba's correction for a charge's images. A level (q/q′) is the Fermi level at which those charges tie. Levels are counted from the same method's conduction edge in the perfect cell, with its atoms at rest, so a negative one is in the gap and a positive one in the band. A site that has no such form, as one that traps nothing, has no value. A random sample of defects was repeated, across some tens of amorphous oxides of In or Sn with various other cations. From each method's conduction edge, 136 levels lay on average 0.53 eV higher in r²SCAN than in the RPA with G₀W₀'s edge, and 0.38 higher in HSE06 (20 and 14% of G₀W₀'s gap). DD-PBE0's and HISS's differed from the RPA's by 2 and 4% of it (root mean squares), though their gaps are 19 and 23% wider. None of those was a one-electron level, or that of a hydroxyl's own search. Shallow forms may ionise in a larger cell. Nothing that this method gives for defects in this film has been checked against measurements. Against six measured amorphous oxides with Sn or Mg, HSE06's gaps were on average 31% too narrow, and HISS's and DD-PBE0's 12 and 15% off (root mean squares). What follows is of the same method in oxides of In, Ga and Zn alone. We found no measured thermodynamic level or formation energy of this defect in an amorphous film, so those and their trends with composition are unchecked. In crystalline ZnO, each method makes the vacancy deep, with no stable +1 charge, as is observed. Its filled level's depth there was 32% (1.0 eV) less than its absorption peak's energy in HSE06, which misses our bar of 0.8 eV, and 9 to 11% less in DD-PBE0 and HISS. With no bar set, 53 neutral vacancies' filled levels in amorphous InGaZnO₄ were compared with the mean optical depths of states in two sorts of transistor, which were put down to vacancies only by comparison with DFT. On average HSE06's were 17 and 31% too shallow, DD-PBE0's 36 and 13% too deep, and HISS's within 15%. HSE06's gap of amorphous InGaZnO₄ is 21% under measured ones, and DD-PBE0's and HISS's are 8 to 9% over."], "members": [{"member": "cell 1, site 112 (In4)", "r²SCAN": 0.43, "HSE06": 0.23, "DD-PBE0": -0.05, "HISS": -0.03, "HSE06, relaxed": 0.2}, {"member": "cell 1, site 89 (In4)", "r²SCAN": 0.17, "HSE06": 0.03, "DD-PBE0": -0.28, "HISS": -0.25, "HSE06, relaxed": 0.0}, {"member": "cell 2, site 135 (In2La2)", "r²SCAN": -0.09, "HSE06": -0.22, "DD-PBE0": -0.52, "HISS": -0.5, "HSE06, relaxed": -0.23}, {"member": "cell 3, site 83 (In2La2)", "note": "Its trapped form is shallow in r²SCAN.", "r²SCAN": 1.2, "HSE06": 1.07, "DD-PBE0": 0.78, "HISS": 0.86, "HSE06, relaxed": 1.02}, {"member": "cell 3, site 96 (In4)", "r²SCAN": 0.43, "HSE06": 0.29, "DD-PBE0": -0.01, "HISS": 0.08, "HSE06, relaxed": 0.26}, {"member": "cell 4, site 104 (In4)", "note": "Its defect led to a lower form of the cell.", "r²SCAN": -0.39, "HSE06": -0.52, "DD-PBE0": -0.82, "HISS": -0.8, "HSE06, relaxed": -0.55}, {"member": "cell 4, site 93 (In3La)", "r²SCAN": 0.36, "HSE06": 0.21, "DD-PBE0": -0.09, "HISS": -0.05, "HSE06, relaxed": 0.19}, {"member": "cell 5, site 84 (In3La)", "r²SCAN": -0.07, "HSE06": -0.18, "DD-PBE0": -0.47, "HISS": -0.43}, {"member": "cell 5, site 95 (In3La)", "r²SCAN": 0.05, "HSE06": -0.16, "DD-PBE0": -0.46}, {"member": "cell 6, site 114 (In3La)", "note": "Its defect led to a lower form of the cell. Its trapped form is shallow in r²SCAN.", "r²SCAN": 0.72, "HSE06": 0.57, "DD-PBE0": 0.28, "HISS": 0.37, "HSE06, relaxed": 0.55}, {"member": "cell 6, site 76 (In3La)", "r²SCAN": 1.02, "HSE06": 0.8, "DD-PBE0": 0.5, "HISS": 0.48, "HSE06, relaxed": 0.78}]}, {"quantity": "the formation energy at charge +2, in eV", "methods_and_checks": ["Plane-wave PAW DFT, in periodic amorphous cells of 52 to 72 metal atoms that a learned potential quenched and r²SCAN relaxed. r²SCAN found the structures, and the hybrids are single points there. DD-PBE0 has 1/ε∞ of exact exchange, and HISS is a double range-separated hybrid. \"HSE06, relaxed\" is no single point, but has each structure converged again in HSE06. At each charge DFT relaxed starting structures about the site, and for a full shell that stayed there a learned potential proposed more. The lowest form at the site was taken, which needn't be the lowest in the cell. Where hops were searched, it then settled, step by step, into any lower minimum that it reaches with its electrons kept, either over less than 0.2 eV or, if that minimum is no hop away, by a way no higher than its lowest hop. Values are for the settled form unless they say otherwise. A vacancy lies at that O site of the perfect film which is left over when all O are matched to those by the least movement, so it can move while trapped electrons stay on some of the same metals. An ionised one often settles at another site, and its main level then includes that move. Annealing, which wasn't done, would let an ionised one find lower sites and the glass close up further about it, and so raise its levels. Where no other start held two electrons, some moved metals or an O by 1 to 3 Å to make room for them, and how fast such a form arises is unknown. A formation energy has the Fermi level at the conduction edge, counts O from ½O₂ and H from ½H₂ at rest, and has Kumagai and Oba's correction for a charge's images. A level (q/q′) is the Fermi level at which those charges tie. Levels are counted from the same method's conduction edge in the perfect cell, with its atoms at rest, so a negative one is in the gap and a positive one in the band. A site that has no such form, as one that traps nothing, has no value. A random sample of defects was repeated, across some tens of amorphous oxides of In or Sn with various other cations. From each method's conduction edge, 136 levels lay on average 0.53 eV higher in r²SCAN than in the RPA with G₀W₀'s edge, and 0.38 higher in HSE06 (20 and 14% of G₀W₀'s gap). DD-PBE0's and HISS's differed from the RPA's by 2 and 4% of it (root mean squares), though their gaps are 19 and 23% wider. None of those was a one-electron level, or that of a hydroxyl's own search. Shallow forms may ionise in a larger cell. Nothing that this method gives for defects in this film has been checked against measurements. Against six measured amorphous oxides with Sn or Mg, HSE06's gaps were on average 31% too narrow, and HISS's and DD-PBE0's 12 and 15% off (root mean squares). What follows is of the same method in oxides of In, Ga and Zn alone. We found no measured thermodynamic level or formation energy of this defect in an amorphous film, so those and their trends with composition are unchecked. In crystalline ZnO, each method makes the vacancy deep, with no stable +1 charge, as is observed. Its filled level's depth there was 32% (1.0 eV) less than its absorption peak's energy in HSE06, which misses our bar of 0.8 eV, and 9 to 11% less in DD-PBE0 and HISS. With no bar set, 53 neutral vacancies' filled levels in amorphous InGaZnO₄ were compared with the mean optical depths of states in two sorts of transistor, which were put down to vacancies only by comparison with DFT. On average HSE06's were 17 and 31% too shallow, DD-PBE0's 36 and 13% too deep, and HISS's within 15%. HSE06's gap of amorphous InGaZnO₄ is 21% under measured ones, and DD-PBE0's and HISS's are 8 to 9% over."], "members": [{"member": "cell 1, site 112 (In4)", "note": "Its own metals are In3La.", "r²SCAN": 2.86, "HSE06": 3.09, "DD-PBE0": 3.68, "HISS": 4.21}, {"member": "cell 1, site 89 (In4)", "note": "Its own metals are In3La.", "r²SCAN": 2.51, "HSE06": 2.7, "DD-PBE0": 3.3, "HISS": 3.75, "HSE06, relaxed": 2.75}, {"member": "cell 2, site 135 (In2La2)", "note": "Its own metals are In4.", "r²SCAN": 2.77, "HSE06": 2.81, "DD-PBE0": 3.41, "HISS": 3.76, "HSE06, relaxed": 2.9}, {"member": "cell 2, site 79 (In3La)", "note": "Its own metals are In4. Its defect led to a lower form of the cell.", "r²SCAN": 2.63, "HSE06": 2.74, "DD-PBE0": 3.34, "HISS": 3.82, "HSE06, relaxed": 2.77}, {"member": "cell 3, site 83 (In2La2)", "r²SCAN": 3.21, "HSE06": 3.26, "DD-PBE0": 3.87, "HISS": 4.3, "HSE06, relaxed": 3.33}, {"member": "cell 3, site 96 (In4)", "note": "Its own metals are In3La.", "r²SCAN": 2.01, "HSE06": 2.09, "DD-PBE0": 2.69, "HISS": 3.05, "HSE06, relaxed": 2.15}, {"member": "cell 4, site 104 (In4)", "note": "Its defect led to a lower form of the cell.", "r²SCAN": 2.51, "HSE06": 2.63, "DD-PBE0": 3.23, "HISS": 3.62, "HSE06, relaxed": 2.68}, {"member": "cell 4, site 93 (In3La)", "r²SCAN": 3.39, "HSE06": 3.44, "DD-PBE0": 4.04, "HISS": 4.43, "HSE06, relaxed": 3.44}, {"member": "cell 5, site 84 (In3La)", "r²SCAN": 3.69, "HSE06": 3.62, "DD-PBE0": 4.24, "HISS": 4.52}, {"member": "cell 5, site 95 (In3La)", "r²SCAN": 3.04, "HSE06": 3.15, "DD-PBE0": 3.76, "HISS": 4.18}, {"member": "cell 6, site 114 (In3La)", "note": "Its own metals are In4La. Its defect led to a lower form of the cell.", "r²SCAN": 1.93, "HSE06": 1.83, "DD-PBE0": 2.44, "HISS": 2.64, "HSE06, relaxed": 1.91}, {"member": "cell 6, site 76 (In3La)", "r²SCAN": 3.09, "HSE06": 3.18, "DD-PBE0": 3.78, "HISS": 4.19, "HSE06, relaxed": 3.19}], "agreement": {"margin": 0.05, "all methods": {"on_each_member's_sign": {"agree": 12, "disagree": 0}, "on_each_pair's_order": {"agree": 59, "disagree": 1, "too_close_to_tell": 6}}, "HSE06 against r²SCAN": {"on_each_member's_sign": {"agree": 12, "disagree": 0}, "on_each_pair's_order": {"agree": 63, "disagree": 0, "too_close_to_tell": 3}, "mean_difference": 0.075, "mean_absolute_difference_as_percent_of_the_mean_size": 3.7, "mean_absolute_difference_in_changes_between_members_as_percent_of_their_mean_size": 17.2}, "DD-PBE0 against r²SCAN": {"on_each_member's_sign": {"agree": 12, "disagree": 0}, "on_each_pair's_order": {"agree": 63, "disagree": 0, "too_close_to_tell": 3}, "mean_difference": 0.678, "mean_absolute_difference_as_percent_of_the_mean_size": 24.2, "mean_absolute_difference_in_changes_between_members_as_percent_of_their_mean_size": 16.2}, "HISS against r²SCAN": {"on_each_member's_sign": {"agree": 12, "disagree": 0}, "on_each_pair's_order": {"agree": 60, "disagree": 1, "too_close_to_tell": 5}, "mean_difference": 1.07, "mean_absolute_difference_as_percent_of_the_mean_size": 38.1, "mean_absolute_difference_in_changes_between_members_as_percent_of_their_mean_size": 31.4}, "HSE06, relaxed against r²SCAN": {"on_each_member's_sign": {"agree": 9, "disagree": 0}, "on_each_pair's_order": {"agree": 34, "disagree": 0, "too_close_to_tell": 2}, "mean_difference": 0.119, "mean_absolute_difference_as_percent_of_the_mean_size": 4.6, "mean_absolute_difference_in_changes_between_members_as_percent_of_their_mean_size": 13.8}}}, {"quantity": "the formation energy at charge 0, in eV", "methods_and_checks": ["Plane-wave PAW DFT, in periodic amorphous cells of 52 to 72 metal atoms that a learned potential quenched and r²SCAN relaxed. r²SCAN found the structures, and the hybrids are single points there. DD-PBE0 has 1/ε∞ of exact exchange, and HISS is a double range-separated hybrid. \"HSE06, relaxed\" is no single point, but has each structure converged again in HSE06. At each charge DFT relaxed starting structures about the site, and for a full shell that stayed there a learned potential proposed more. The lowest form at the site was taken, which needn't be the lowest in the cell. Where hops were searched, it then settled, step by step, into any lower minimum that it reaches with its electrons kept, either over less than 0.2 eV or, if that minimum is no hop away, by a way no higher than its lowest hop. Values are for the settled form unless they say otherwise. A vacancy lies at that O site of the perfect film which is left over when all O are matched to those by the least movement, so it can move while trapped electrons stay on some of the same metals. An ionised one often settles at another site, and its main level then includes that move. Annealing, which wasn't done, would let an ionised one find lower sites and the glass close up further about it, and so raise its levels. Where no other start held two electrons, some moved metals or an O by 1 to 3 Å to make room for them, and how fast such a form arises is unknown. A formation energy has the Fermi level at the conduction edge, counts O from ½O₂ and H from ½H₂ at rest, and has Kumagai and Oba's correction for a charge's images. A level (q/q′) is the Fermi level at which those charges tie. Levels are counted from the same method's conduction edge in the perfect cell, with its atoms at rest, so a negative one is in the gap and a positive one in the band. A site that has no such form, as one that traps nothing, has no value. A random sample of defects was repeated, across some tens of amorphous oxides of In or Sn with various other cations. From each method's conduction edge, 136 levels lay on average 0.53 eV higher in r²SCAN than in the RPA with G₀W₀'s edge, and 0.38 higher in HSE06 (20 and 14% of G₀W₀'s gap). DD-PBE0's and HISS's differed from the RPA's by 2 and 4% of it (root mean squares), though their gaps are 19 and 23% wider. None of those was a one-electron level, or that of a hydroxyl's own search. Shallow forms may ionise in a larger cell. Nothing that this method gives for defects in this film has been checked against measurements. Against six measured amorphous oxides with Sn or Mg, HSE06's gaps were on average 31% too narrow, and HISS's and DD-PBE0's 12 and 15% off (root mean squares). What follows is of the same method in oxides of In, Ga and Zn alone. We found no measured thermodynamic level or formation energy of this defect in an amorphous film, so those and their trends with composition are unchecked. In crystalline ZnO, each method makes the vacancy deep, with no stable +1 charge, as is observed. Its filled level's depth there was 32% (1.0 eV) less than its absorption peak's energy in HSE06, which misses our bar of 0.8 eV, and 9 to 11% less in DD-PBE0 and HISS. With no bar set, 53 neutral vacancies' filled levels in amorphous InGaZnO₄ were compared with the mean optical depths of states in two sorts of transistor, which were put down to vacancies only by comparison with DFT. On average HSE06's were 17 and 31% too shallow, DD-PBE0's 36 and 13% too deep, and HISS's within 15%. HSE06's gap of amorphous InGaZnO₄ is 21% under measured ones, and DD-PBE0's and HISS's are 8 to 9% over."], "members": [{"member": "cell 1, site 112 (In4)", "r²SCAN": 3.77, "HSE06": 3.6, "DD-PBE0": 3.63, "HISS": 4.19, "HSE06, relaxed": 3.59}, {"member": "cell 1, site 89 (In4)", "r²SCAN": 2.97, "HSE06": 2.73, "DD-PBE0": 2.74, "HISS": 3.18, "HSE06, relaxed": 2.72}, {"member": "cell 2, site 135 (In2La2)", "r²SCAN": 3.23, "HSE06": 3.03, "DD-PBE0": 3.04, "HISS": 3.43, "HSE06, relaxed": 3.02}, {"member": "cell 2, site 79 (In3La)", "note": "Its defect led to a lower form of the cell.", "r²SCAN": 4.18, "HSE06": 3.99, "DD-PBE0": 4.01, "HISS": 4.58, "HSE06, relaxed": 3.98}, {"member": "cell 3, site 83 (In2La2)", "note": "Its trapped form is shallow in r²SCAN.", "r²SCAN": 5.6, "HSE06": 5.4, "DD-PBE0": 5.42, "HISS": 6.02, "HSE06, relaxed": 5.36}, {"member": "cell 3, site 96 (In4)", "r²SCAN": 3.99, "HSE06": 3.72, "DD-PBE0": 3.74, "HISS": 4.21, "HSE06, relaxed": 3.72}, {"member": "cell 4, site 104 (In4)", "note": "Its defect led to a lower form of the cell.", "r²SCAN": 3.24, "HSE06": 2.98, "DD-PBE0": 2.99, "HISS": 3.44, "HSE06, relaxed": 2.96}, {"member": "cell 4, site 93 (In3La)", "r²SCAN": 4.12, "HSE06": 3.86, "DD-PBE0": 3.87, "HISS": 4.33, "HSE06, relaxed": 3.82}, {"member": "cell 5, site 84 (In3La)", "r²SCAN": 3.56, "HSE06": 3.27, "DD-PBE0": 3.3, "HISS": 3.66, "HSE06, relaxed": 3.29}, {"member": "cell 5, site 95 (In3La)", "r²SCAN": 3.13, "HSE06": 2.82, "DD-PBE0": 2.84, "HISS": 3.17, "HSE06, relaxed": 2.85}, {"member": "cell 6, site 114 (In3La)", "note": "Its defect led to a lower form of the cell. Its trapped form is shallow in r²SCAN.", "r²SCAN": 4.26, "HSE06": 4.03, "DD-PBE0": 4.05, "HISS": 4.56, "HSE06, relaxed": 4.02}, {"member": "cell 6, site 76 (In3La)", "r²SCAN": 5.12, "HSE06": 4.77, "DD-PBE0": 4.78, "HISS": 5.16, "HSE06, relaxed": 4.74}], "agreement": {"margin": 0.05, "all methods": {"on_each_member's_sign": {"agree": 12, "disagree": 0}, "on_each_pair's_order": {"agree": 62, "disagree": 0, "too_close_to_tell": 4}}, "HSE06 against r²SCAN": {"on_each_member's_sign": {"agree": 12, "disagree": 0}, "on_each_pair's_order": {"agree": 64, "disagree": 0, "too_close_to_tell": 2}, "mean_difference": -0.247, "mean_absolute_difference_as_percent_of_the_mean_size": 6.3, "mean_absolute_difference_in_changes_between_members_as_percent_of_their_mean_size": 6.8}, "DD-PBE0 against r²SCAN": {"on_each_member's_sign": {"agree": 12, "disagree": 0}, "on_each_pair's_order": {"agree": 64, "disagree": 0, "too_close_to_tell": 2}, "mean_difference": -0.23, "mean_absolute_difference_as_percent_of_the_mean_size": 5.9, "mean_absolute_difference_in_changes_between_members_as_percent_of_their_mean_size": 7.1}, "HISS against r²SCAN": {"on_each_member's_sign": {"agree": 12, "disagree": 0}, "on_each_pair's_order": {"agree": 62, "disagree": 0, "too_close_to_tell": 4}, "mean_difference": 0.23, "mean_absolute_difference_as_percent_of_the_mean_size": 5.9, "mean_absolute_difference_in_changes_between_members_as_percent_of_their_mean_size": 16.9}, "HSE06, relaxed against r²SCAN": {"on_each_member's_sign": {"agree": 12, "disagree": 0}, "on_each_pair's_order": {"agree": 64, "disagree": 0, "too_close_to_tell": 2}, "mean_difference": -0.258, "mean_absolute_difference_as_percent_of_the_mean_size": 6.6, "mean_absolute_difference_in_changes_between_members_as_percent_of_their_mean_size": 6.4}}}, {"quantity": "the barrier of the lowest hop found at charge +2 (the vacancy moves), in eV"}, {"quantity": "the barrier of the lowest hop found at charge 0 (the vacancy moves), in eV"}]}